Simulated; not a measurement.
{"subject": "A step of wet etching: the Ge–H bond of GeH₂(GeH₃)–H, attacked in water by HF with H₃O⁺, with 3 further water molecules", "context": "The cluster is a free molecule that stands for one site of germanium, with no lattice to hold it. The etchant is met in acidified HF. Clusters and etchants are crossed systematically, so this needn't be a workable etch, and one step's rate isn't a film's etch rate.", "cluster_smiles": "[GeH3][GeH2:1][H:2]", "etchant_smiles": "[FH:3].[OH3+]", "numbered_atoms": "1 is the centre, 2 leaves it, and 3 or an atom like it attacks. Protons on N, O, S and halogens are free to move, so the names are of the starting forms.", "total_charge": 1, "method": {"search": "A learned potential (OrbMol-v2), with a correction for the solvent that we fitted to DFT, searched at random for the complexes, intermediates and saddles, with protons passing directly or by way of the other molecules. It kept only paths on which the named etchant breaks the named bond, though a water may bind the centre too, and which leave the cluster's other bonds whole. So an attack by another of the molecules, on another bond or on a capping group may be faster. Most of that search ran on a quicker network that we taught to copy the potential, which then refined the lowest. All structures are closed shells, so no path by way of radicals, or of the solid's own electrons and holes, was searched.", "structures_and_vibrations": "B3LYP-D4 in PySCF, in a C-PCM continuum of water with SMD's radii (but at least 2 Å for metals), then converged the lowest candidates, followed each saddle downhill to both its ends by relaxations in short steps, and gave the vibrations, by differences of its forces. Its basis is def2-SVP on H to F, and def2-TZVP on heavier atoms without the main groups' f functions, with diffuse functions on N, chalcogens and halogens. Every structure, vibration and energy here is from DFT or beyond. ", "energies": "Final energies are single points by PySCF, in the def2-TZVPD basis with density fitting, in SMD's continuum of water at 25 °C, with SMD18's radii for Br and I and at least 2 Å for each metal. Elements past Kr have def2's scalar-relativistic core potentials, and there is no other relativity, no spin–orbit coupling and no counterpoise correction. The second continuum is C-PCM, with 1.2 times the van der Waals radii (1.32 Å for H, and at least 2.4 Å for metals) and no surface tensions. The values in a vacuum are on the same structures. There most ions with two or more negative charges don't bind their last electrons, which only the basis holds in. CCSD(T) is a composite estimate of its basis limit in a vacuum, with ωB97M-V's solvation energy added: Hartree–Fock in quadruple zeta, MP2's correlation extrapolated from triple and quadruple zeta (both by PySCF), and Psi4's DLPNO-CCSD(T) less its local MP2 in triple zeta, with its normal cut-offs, but for a tight one on pairs and looser ones on triples. The bases are jun-cc-pV(n+d)Z for H, B to F and Al to Cl, cc-pwCVnZ for the d block, and aug-cc-pwCVnZ less its highest diffuse shell for the heavier p block, with core potentials from Cu on. The d block's outer cores and the heavier p block's d shells are correlated, and other cores are frozen. On 14 small reactions of ours, the local approximation was 0.014 eV (0.6% of their mean size) from canonical CCSD(T) on average, and at most 0.04 eV (3%), and bound every complex a little too weakly.", "charges_and_bond_orders": "Charges, Wiberg's bond orders (both in intrinsic atomic orbitals) and frontier levels are ωB97M-V's in SMD. Atoms are numbered by their lines in that point's own structure, and angles are in degrees.", "free_energies": "A free energy adds to each method's energy the zero-point and thermal terms of a rigid rotor and harmonic oscillator, with Grimme's free-rotor entropy for soft modes, at 1 mol/L. Each state is the lowest arrangement that was found for it, with no symmetry number or entropy of conformers, so values are for one bond. Changes of conformer and of hydrogen bonds, the moves of protons away from an intermediate's centre or within the reactants' and products' complexes, and a metal's uptake of water are all taken to be fast.", "barriers_and_rates": "The barrier is the largest rise in free energy along the path, from the separate reactants, their complex, or any intermediate that is reached before that rise's top. B3LYP-D4, with estimated thermal terms, judges which minima off the path are so reached. But where such a minimum seemed deep enough to raise the barrier, and its way in lay within about 30 kJ/mol of that top, ωB97M-V at 25 °C settles it for all methods. Every method's barrier is along the path that is lowest by ωB97M-V, which needn't be its own lowest. Rates are Eyring's, with no tunnelling or recrossing. The continuum is that of pure water at 25 °C at every temperature, which is a rough stand-in for a hot or concentrated bath, and its own entropy is counted in the energy. Bringing molecules together costs a gas's entropy here, so a barrier from the separate reactants probably grows too fast with temperature, by roughly 15 kJ/mol in 100 K, and these rates give no reliable activation energy."}, "known_errors": "These calculations missed their check against measurements, in every method. On 31 measured rates of molecules in water, ωB97M-V's barriers are 13 kJ/mol (17%) off on average, which is over a hundredfold in rate. It orders 49 of 53 clearly different pairs of molecules' rates rightly, but its differences are about as far off as the measured ones are large. Against 19 etch rates of Si, Ge and their compounds, each taken as one site's barrier, it's 27 kJ/mol (30%) off, and orders only 16 of 21 clear pairs rightly, so it doesn't predict selectivities. Its 22 activation energies are 30 kJ/mol (51%) too low on average. No molecule tested an oxidation, fluoride's attack on Si, or any bond of Si or Ge but Si–O, and nothing tested HfO₂, ZrO₂, a low-k film or any III–V compound but AlN. For bonds of Ge, ωB97M-V rightly makes SiGe slower than Si in TMAH, but with a barrier 40 kJ/mol (46%) too high. That of Ge in H₂O₂ is 57 (83%) too high, which wrongly makes it slower than Si there, though it really etches far faster. In our own tests, three new searches in place of the one, with an earlier and less thorough way of following them up, moved 102 barriers by 4 kJ/mol (6%) on average, 13 of them by over 10, and by at most 26. Converging and vibrating the structures again in a triple-zeta basis on every atom moved 21 smaller cases' barriers by 1.2 kJ/mol (1.4%) on average, and by at most 4. The forces leave out the grid's response. Adding it, on a finer grid, moved 34 structures' free energies by 0.3 kJ/mol on average (0.4% of a typical barrier), and by at most 3.", "separate_reactants": {"about": "The zero of every level is the cluster alone at 1 mol/L, and the etchant together with its waters at 1 mol/L, each in the continuum. That leaves out the coming together of HF and H₃O⁺ from a dilute bath, whose free energy is +21 kJ/mol by ωB97M-V at 1 mol/L, from three waters round each.", "cluster": {"centre": "Ge2", "centre's_charge": 0.27, "centre's_neighbours": [{"atoms": "Ge2–H6", "group": "H, which leaves", "length_ang": 1.543, "bond_order": 0.97, "charge": -0.09}, {"atoms": "Ge2–Ge1", "group": "GeH₃", "length_ang": 2.433, "bond_order": 1.0, "charge": 0.27, "angle_from_the_leaving_atom": 111}, {"atoms": "Ge2–H7", "group": "H", "length_ang": 1.543, "bond_order": 0.97, "charge": -0.09, "angle_from_the_leaving_atom": 108}, {"atoms": "Ge2–H8", "group": "H", "length_ang": 1.543, "bond_order": 0.97, "charge": -0.09, "angle_from_the_leaving_atom": 108}], "highest_filled_eV": -9.832, "lowest_empty_eV": 1.434}, "etchant_with_its_waters": {"molecules": "HF + H₃O⁺ + 3 H₂O", "highest_filled_eV": -12.274, "imaginary_modes_counted_as_real_per_cm": ["30i"]}}, "mechanism": "direct: no adduct of the new group was found to lie on the path", "lowest_path_found": [{"point": "the reactants' complex", "molecules": "Ge₂H₆ + HF + H₃O⁺ + 3 H₂O", "free_energy_at_25_C_kJ_per_mol": {"ωB97M-V": 30.1, "PBE0-D3(BJ)": 27.3, "r²SCAN-D4": 30.5, "LC-ωPBE-D3(BJ)": 28.3, "ωB97M-V in C-PCM": 48.9}, "energy_without_thermal_terms_by_ωB97M-V_kJ_per_mol": -21.5, "centre": "Ge2", "centre's_charge": 0.26, "centre's_neighbours": [{"atoms": "Ge2–H3", "group": "H, which leaves", "length_ang": 1.544, "bond_order": 0.97, "charge": -0.09}, {"atoms": "Ge2–Ge1", "group": "GeH₃", "length_ang": 2.435, "bond_order": 1.0, "charge": 0.27, "angle_from_the_leaving_atom": 111}, {"atoms": "Ge2–H12", "group": "H", "length_ang": 1.539, "bond_order": 0.97, "charge": -0.09, "angle_from_the_leaving_atom": 108}, {"atoms": "Ge2–H13", "group": "H", "length_ang": 1.543, "bond_order": 0.97, "charge": -0.08, "angle_from_the_leaving_atom": 108}]}, {"point": "saddle 1", "what": "Between the two ends of its descents, Ge2–F4 forms, Ge2–H3 breaks, H14 moves from F4 to O7, H21 moves from O7 to O6 and H22 moves from O8 to H3.", "unstable_mode_per_cm": "817i", "that_mode_mostly_changes": ["O8–H22", "H3–H22"], "free_energy_at_25_C_kJ_per_mol": {"ωB97M-V": 134.5, "PBE0-D3(BJ)": 130.0, "r²SCAN-D4": 121.7, "LC-ωPBE-D3(BJ)": 137.9, "ωB97M-V in C-PCM": 146.6}, "energy_without_thermal_terms_by_ωB97M-V_kJ_per_mol": 85.5, "centre": "Ge2", "centre's_charge": 0.51, "centre's_neighbours": [{"atoms": "Ge2–H3", "group": "H, which leaves", "length_ang": 1.776, "bond_order": 0.43, "charge": -0.17}, {"atoms": "Ge2–Ge1", "group": "GeH₃", "length_ang": 2.432, "bond_order": 0.98, "charge": 0.29, "angle_from_the_leaving_atom": 94}, {"atoms": "Ge2–F4", "group": "F", "length_ang": 2.178, "bond_order": 0.24, "charge": -0.61, "hydrogen_bonds_accepted": 1, "angle_from_the_leaving_atom": 175}, {"atoms": "Ge2–H12", "group": "H", "length_ang": 1.533, "bond_order": 0.95, "charge": -0.07, "angle_from_the_leaving_atom": 89}, {"atoms": "Ge2–H13", "group": "H", "length_ang": 1.531, "bond_order": 0.95, "charge": -0.08, "angle_from_the_leaving_atom": 93}], "other_changing_bonds": [{"atoms": "H3–H22", "length_ang": 0.975, "bond_order": 0.41}, {"atoms": "F4–H14", "length_ang": 1.272, "bond_order": 0.3}, {"atoms": "O6–H21", "length_ang": 1.513, "bond_order": 0.2}, {"atoms": "O7–H14", "length_ang": 1.103, "bond_order": 0.53}, {"atoms": "O7–H21", "length_ang": 1.035, "bond_order": 0.63}, {"atoms": "O8–H22", "length_ang": 1.282, "bond_order": 0.37}]}, {"point": "the products' complex", "molecules": "Ge₂H₅F + H₃O⁺ + H₂ + 3 H₂O", "free_energy_at_25_C_kJ_per_mol": {"ωB97M-V": 6.5, "PBE0-D3(BJ)": 18.7, "r²SCAN-D4": 13.8, "LC-ωPBE-D3(BJ)": 15.1, "ωB97M-V in C-PCM": 20.1}, "energy_without_thermal_terms_by_ωB97M-V_kJ_per_mol": -29.0, "centre": "Ge2", "centre's_charge": 0.74, "centre's_neighbours": [{"atoms": "Ge2–H3", "group": "H₂, which leaves", "length_ang": 5.352, "bond_order": 0, "charge": 0.01}, {"atoms": "Ge2–Ge1", "group": "GeH₃", "length_ang": 2.436, "bond_order": 0.97, "charge": 0.28}, {"atoms": "Ge2–F4", "group": "F", "length_ang": 1.849, "bond_order": 0.54, "charge": -0.57, "hydrogen_bonds_accepted": 2}, {"atoms": "Ge2–H12", "group": "H", "length_ang": 1.537, "bond_order": 0.95, "charge": -0.08}, {"atoms": "Ge2–H13", "group": "H", "length_ang": 1.537, "bond_order": 0.95, "charge": -0.08}]}], "barrier": {"at_25_C_kJ_per_mol": {"ωB97M-V": 134.5, "PBE0-D3(BJ)": 130.0, "r²SCAN-D4": 121.7, "LC-ωPBE-D3(BJ)": 137.9, "ωB97M-V in C-PCM": 146.6}, "range_over_the_methods_kJ_per_mol": 24.9, "that_range_as_percent_of_ωB97M-V's_barrier": 19, "by_ωB97M-V_it_runs": "from the separate reactants to saddle 1", "its_parts_by_ωB97M-V_kJ_per_mol": {"energy_in_a_vacuum": 77.8, "the_continuum": 7.6, "zero_point_energy": 0.2, "thermal_enthalpy": 1.9, "minus_T_times_entropy": 47.0}, "the_same_rise_by_the_structures'_B3LYP-D4_kJ_per_mol": 132.1}, "rates": [{"celsius": 25, "barrier_by_ωB97M-V_kJ_per_mol": 134.5, "log10_of_the_rate_per_second_with_1_mol_per_L_of_etchant_with_its_parts_together": {"ωB97M-V": -10.8, "PBE0-D3(BJ)": -10.0, "r²SCAN-D4": -8.5, "LC-ωPBE-D3(BJ)": -11.4, "ωB97M-V in C-PCM": -12.9}}, {"celsius": 80, "barrier_by_ωB97M-V_kJ_per_mol": 143.9, "log10_of_the_rate_per_second_with_1_mol_per_L_of_etchant_with_its_parts_together": {"ωB97M-V": -8.4, "PBE0-D3(BJ)": -7.7, "r²SCAN-D4": -6.5, "LC-ωPBE-D3(BJ)": -8.9, "ωB97M-V in C-PCM": -10.2}}], "net_reaction": {"about": "That bond's reaction with the neutral reagent, between separate molecules in the continuum with no explicit water, each at 1 mol/L but for water, which is pure. Against eight measured equilibria, ωB97M-V's net reactions are 28 kJ/mol (109%) too favourable for the four in which HF replaces a borate's OH, and 6 (47%) off on average for the rest. Against the NBS tables (Wagman et al., J. Phys. Chem. Ref. Data 11, Suppl. 2, 1982), ωB97M-V in SMD hydrates a lone HF 14 kJ/mol (43%) too weakly, and a water 4 kJ/mol (16%) too strongly, which by itself makes the side with HF too high.", "smiles": "F + [GeH3][GeH3] >> [F][GeH2][GeH3] + [H][H]", "free_energy_at_25_C_kJ_per_mol": {"ωB97M-V": -30.1, "PBE0-D3(BJ)": -21.7, "r²SCAN-D4": -34.0, "LC-ωPBE-D3(BJ)": -25.3, "CCSD(T)": -22.3, "ωB97M-V in C-PCM": -27.6}, "energy_without_thermal_terms_by_ωB97M-V_kJ_per_mol": -24.3}, "starts_in_the_search": 9806, "series": ["Ge–H, with H or GeH₃ on the centre, in which what changes is the number of GeH₃ groups on the centre", "Ge(GeH₃)–H, with H or OH on the centre, in which what changes is the number of OH groups on the centre", "Ge(GeH₃)–H, with H or F on the centre, in which what changes is the number of F groups on the centre", "GeH₂(GeH₃)–H with each etchant"], "structures_ang": {"the separate cluster": ["Ge -0.333 -0.964 0.664", "Ge 0.333 0.964 -0.664", "H 0.904 -1.778 1.098", "H -1.261 -1.890 -0.148", "H -1.086 -0.516 1.933", "H -0.903 1.782 -1.091", "H 1.267 1.886 0.146", "H 1.079 0.516 -1.937"], "the reactants' complex": ["Ge -1.104 1.540 2.347", "Ge -0.198 2.183 0.180", "H -1.305 2.186 -0.896", "F 2.747 -1.241 -0.608", "O 1.520 -0.743 -2.570", "O 1.221 -1.428 1.424", "O -1.102 -0.749 -1.947", "O -1.031 -1.809 0.545", "H -2.244 0.511 2.186", "H -1.668 2.764 3.097", "H -0.003 0.901 3.221", "H 0.906 1.207 -0.264", "H 0.408 3.601 0.247", "H 0.196 -1.575 1.037", "H 2.191 -0.999 -1.498", "H 1.748 0.142 -2.899", "H 0.544 -0.719 -2.368", "H 1.846 -1.331 0.636", "H 1.243 -0.587 1.917", "H -1.470 0.151 -1.941", "H -1.649 -1.247 -2.576", "H -1.691 -1.352 1.093", "H -1.105 -1.408 -0.363"], "saddle 1": ["Ge -1.773 1.294 0.341", "Ge -0.795 -0.592 1.524", "H 0.173 0.441 2.596", "F -1.981 -1.997 0.356", "O 2.397 0.135 -0.573", "O 0.296 -0.073 -2.378", "O -1.288 -2.014 -1.915", "O 1.905 1.533 1.647", "H -2.709 0.809 -0.778", "H -2.568 2.148 1.347", "H -0.646 2.150 -0.264", "H -1.475 -1.194 2.759", "H 0.431 -1.333 0.984", "H -1.630 -2.006 -0.866", "H 2.607 -0.774 -0.300", "H 3.186 0.442 -1.049", "H 2.140 1.027 0.812", "H -0.163 0.781 -2.361", "H 1.027 0.011 -1.720", "H -2.061 -1.906 -2.496", "H -0.658 -1.210 -2.084", "H 0.923 0.896 2.167", "H 2.661 1.431 2.253"], "the products' complex": ["Ge -0.612 -1.841 0.991", "Ge 0.348 -2.575 -1.125", "H -3.732 0.888 -1.211", "F 1.016 -1.026 -1.883", "O 2.646 0.448 -0.172", "O 0.730 2.108 0.227", "O -0.693 1.192 -1.698", "O -0.370 1.710 2.528", "H -1.717 -0.813 0.708", "H 0.497 -1.209 1.849", "H -1.197 -3.070 1.706", "H -0.628 -3.043 -2.216", "H 1.612 -3.446 -1.065", "H -3.496 0.402 -0.673", "H 2.223 -0.126 -0.843", "H 1.546 1.493 0.128", "H 3.421 0.834 -0.611", "H 0.306 1.940 1.141", "H 0.079 1.792 -0.503", "H -1.583 0.899 -1.443", "H -0.193 0.372 -1.886", "H 0.007 2.274 3.223", "H -0.209 0.799 2.827"]}, "run_times": ["search by a learned potential (OrbMol-v2) plus a model of solvation, 2 runs (15 to 23 atoms): 392 to 1,412 s each on 16 vCPUs (AMD EPYC).", "convergence of saddles, with the descents to their ends, by B3LYP-D4 in C-PCM water, in PySCF (23 atoms): 464 s on 8 vCPUs (AMD EPYC).", "relaxation of the lowest candidates by B3LYP-D4 in C-PCM water, in PySCF, 2 runs (23 atoms): 355 to 375 s each on 8 vCPUs (AMD EPYC).", "vibrations by B3LYP-D4 in C-PCM water, in PySCF, 3 runs (23 atoms): 532 to 723 s each on 16 vCPUs (AMD EPYC, Intel Xeon).", "search by a learned potential (OrbMol-v2) plus a model of solvation, 4 runs (2 to 8 atoms): 11 to 151 s each on 4 vCPUs (AMD EPYC).", "relaxation of the lowest candidates by B3LYP-D4 in C-PCM water, in PySCF, 5 runs (2 to 15 atoms): 12 to 165 s each on 4 vCPUs (AMD EPYC, Intel Xeon).", "vibrations by B3LYP-D4 in C-PCM water, in PySCF, 5 runs (2 to 15 atoms): 4 to 311 s each on 4 vCPUs (AMD EPYC).", "def2-TZVPD single points in PySCF, in four functionals in SMD water, and in ωB97M-V also in C-PCM and a vacuum, 8 runs (2 to 23 atoms): 5 to 545 s each on 4 vCPUs (AMD EPYC)."]}